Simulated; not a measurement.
{"formula": "NaPuH2Br8", "space_group": "P-1", "property": "effective masses", "method": {"name": "r²SCAN+rVV10 without spin–orbit coupling or phonons, as the bare bands' conductivity masses, averaged over each edge's carriers at 300 K", "program": "The DFT code and BoltzTraP2 26.3.1"}, "notes": ["A carrier's mass is the harmonic mean over directions.", "The distance to the next band is the least at one k-point, among the states within 0.1 eV of the edge.", "The moments are held in their order, which a real crystal may have lost at 300 K. Another order, even of nearly the same energy, can halve or double a heavy mass.", "Values are capped at 50 mₑ. A heavier mass is only rough, and the interpolation's noise can make it far too light.", "In reality an actinide's 5f bands are much changed by spin–orbit coupling and by correlation, which are left out, so the figures for any edge that is made of them are only a rough guide.", "The remaining notes are on the crystal's structure and ground state.", "A partly filled 5f shell has several states in r²SCAN, and a calculation can end in one that is up to 0.1 eV per atom above the lowest, with another gap and another ranking of the magnetic orders.", "r²SCAN puts the filled 5f levels of plutonium too high and the empty ones too low, so the real gap may be much wider than r²SCAN's, as it was by 1.5 to 2 eV in our tests of three dioxides.", "r²SCAN+rVV10 can choose the wrong magnetic order, or give one to a crystal that really has none."], "caution": "Some of these results are doubtful; see the notes after them.", "structure": {"cell": {"a": 6.472, "b": 6.731, "c": 8.119, "alpha": 89.64, "beta": 89.58, "gamma": 85.15}, "sites": [["Na", "1a", 0, 0, 0], ["Pu", "1b", 0, 0, 0.5], ["H", "2i", 0.2628, 0.3353, 0.1831], ["Br", "2i", 0.2448, 0.8165, 0.268], ["Br", "2i", 0.2385, 0.304, 0.494], ["Br", "2i", 0.2436, 0.8179, 0.732], ["Br", "2i", 0.2734, 0.3277, 0.0058]], "relaxed_in": "r²SCAN+rVV10", "starting_structure": "a calculated one from the Alexandria database"}, "values": {"electron_mass_mₑ": "over 50", "electron_masses_by_direction_mₑ": {"at 13° from [1−10]": "over 50", "at 12° from [110]": "over 50", "at 5° from c": "over 50"}, "electron_density_of_states_mass_mₑ": 23, "effective_density_of_conduction_states_at_300_K_per_cm3": 2.7e+21, "distance_to_the_next_conduction_band_of_its_spin_eV": 0.15, "hole_mass_mₑ": 11, "hole_masses_by_direction_mₑ": {"at 3° from the normal to the bc plane": 7.1, "at 18° from b": 12, "at 18° from c": 18}, "hole_density_of_states_mass_mₑ": 10, "effective_density_of_valence_states_at_300_K_per_cm3": 8.4e+20, "distance_to_the_next_valence_band_of_its_spin_eV": 0.0}, "ground_state": {"method": "r²SCAN+rVV10", "program": "dft", "energy_above_hull_meV_per_atom": 48, "magnetic_order": "antiferromagnetic"}, "notes_on_the_results": {"notes": ["Electrons: 5900 mₑ at 13° from [1−10], 6400 at 12° from [110] and 9800 at 5° from c, with a harmonic mean of 7100. Their density-of-states mass, with all bands and valleys, is 22.6 mₑ. At the edge's own wavevector, the next band of its spin lies 0.15 eV higher. Among the states within 0.1 eV of the edge, that vertical distance is no smaller.", "HSE06 puts a band edge in another valley, so the masses may differ from these.", "The gap of these bands, 0.87 eV, is well under HSE06's, 1.52, so their edges may be other states than the real ones, or have other shapes.", "The magnetic cell is twice as large as the crystal's primitive cell. That folds the bands, so the next band can be the same one, brought from another wavevector.", "The remaining notes are on the crystal's structure and ground state.", "The ground state's moments on plutonium are the spins alone, without the orbital moments that spin–orbit coupling brings. The real moments on plutonium, and their order, may be quite different, or they may vanish."], "on_the_method": {"known_error": "We have no test on magnets or on bands as narrow as its electrons' and holes', whose masses depend strongly on the functional, and whose real carriers often hop as small polarons."}}, "run_times": {"this_property": ["r²SCAN+rVV10 single point with band energies, 6 runs (24 atoms, 54 k-points, spin-polarised): from 4.5 min (bands at 42 k-points) to 17 min (bands at 320 k-points) on 16 vCPUs, summing to 62 min.", "BoltzTraP2, band interpolation and Boltzmann transport (24 atoms, 28 bands, 478 irreducible k-points): 11 s on 4 vCPUs (AMD EPYC).", "Together these used 16 vCPU-hours."]}}